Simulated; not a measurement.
{"formula": "Mn3GeC", "space_group": "I4/mcm", "property": "surface energy and work function", "of": {"face": "(1 0 1)", "terminations": ["Mn, with MnGe at 0.35 Å beneath it as cut", "C, with Mn at 0.77 Å beneath it as cut"]}, "method": {"name": "r²SCAN on a slab", "program": "dft", "known_error": "In our r²SCAN tests on four faces of Fe and Ni, work functions were 0.25 to 1.0 eV too low, and Fe's mean surface energy matched measurement; other magnets' are untested."}, "notes": ["The slab was started in the crystal's magnetic order, and no other was tried at the face.", "The surface stress is rough: in our test on one face of a metal, it went from 0.8 to 1.9 N/m with the mesh and the thickness.", "The moments are sizes, for each element's outermost atoms, however deep those lie. Each is within a sphere whose radius is about 0.4 of its atom's shortest bond, so a change in that bond at the face changes the value by that alone.", "The slab's two sides differ, so its energy and stress are their means, and any pair of numbers is in the order of the terminations.", "The slab is bare and stoichiometric. A learned potential (PET-OMat) chose its cut and starting positions, from which r²SCAN relaxed it, with its middle held. A reconstruction may have been missed, and no other thickness was tried.", "The remaining notes are on the crystal's structure and ground state.", "A real form can lie above another if it is made at high pressure or temperature. DFT can also misrank two forms, as r²SCAN puts rutile above anatase, and hcp Co above bcc.", "r²SCAN can give a metal moments that are too large, or that the real one lacks, and can choose the wrong order."], "structure": {"cell": {"a": 5.28, "c": 8.343}, "sites": [["Mn", "4a", 0, 0, 0.25], ["Mn", "8h", 0.1727, 0.6727, 0], ["Ge", "4b", 0, 0.5, 0.25], ["C", "4c", 0, 0, 0]], "relaxed_in": "r²SCAN", "starting_structure": "a measured one from the Crystallography Open Database", "slab": {"atoms": 30, "thickness_A": 13.4, "surface_cell": {"a": 5.28, "b": 5.6, "gamma": 118.1}}}, "values": {"mean_surface_energy_J_per_m2": 1.84, "work_function_eV": [4.38, 4.66], "mean_tensile_surface_stress_averaged_over_directions_N_per_m": 0.5, "outer_atoms_move_out_from_slab_middle_A": [{"Mn": 0.05}, {"C": -0.28}], "moment_within_spheres_of_topmost_atoms_μB": [{"Mn": 3.54}, {"Mn": 3.09}], "their_moment_within_spheres_in_the_crystal_μB": [{"Mn": 2.0}, {"Mn": 2.0}]}, "ground_state": {"method": "r²SCAN", "program": "dft", "energy_above_hull_meV_per_atom": 37, "magnetic_order": "ferrimagnetic"}, "notes_on_the_results": {"notes": ["The cut breaks 26.9 Mn–Mn (2.58 to 2.86 Å), 15.3 Mn–Ge (2.45 to 2.64 Å) and 11.5 Mn–C (1.95 to 2.09 Å) bonds per nm², for the two new faces together.", "Another cut of this face gives 1.78 J/m².", "The remaining notes are on the crystal's structure and ground state.", "The crystal lies 37 meV per atom above another structure of this formula, one built by analogy with a form of V₃GeC, in space group Cmcm."]}, "run_times": {"this_property": ["The learned potential PET-OMat, first guess at the structure, which DFT may not use (10 atoms): 8 s on 4 vCPUs (AMD EPYC).", "The learned potential PET-OMat, screening and relaxations of candidate slabs, 3 runs (at most 96 atoms): from 41 s (1 face) to 3.0 min (12 faces) on 16 vCPUs (AMD EPYC), summing to 4.8 min.", "r²SCAN relaxation in a fixed cell, 4 runs (spin-polarised, cell with vacuum): from 67 s (30 atoms, 49 k-points, 8 steps) to 5.6 min (60 atoms, 28 k-points, 7 steps) on 16 vCPUs (AMD EPYC), summing to 11 min.", "r²SCAN single point, 8 runs (spin-polarised): from 40 s (10 atoms, 1,800 k-points) to 3.6 min (60 atoms, 66 k-points, cell with vacuum) on 16 vCPUs (AMD EPYC), summing to 13 min.", "Together these used 7.8 vCPU-hours.", "These runs were for 4 cuts of its faces together."]}}